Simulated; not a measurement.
{"series": "Permittivity and gap: perovskite ATiO₃ with 2 N for O and 1 O vacancy in 8 formula units, in the lowest arrangement found, stress-free", "what_changes": "A", "about": "These values are gathered from the members' own records, and the series may have further members that aren't given here. A pair of members is compared in the methods that have both. The methods disagree on it if two put it in opposite orders, each by more than any stated margin, and it's otherwise too close to tell if one is within that margin. Signs are counted likewise. A percentage is null where the mean size is within the margin. Agreement between methods doesn't show that they're right.", "quantities": [{"quantity": "1000 over the mean static permittivity", "methods_and_checks": [{"for": ["Ba"], "about": "DFT in VASP at 0 K, in small ordered cells, from structures that the learned potential PET-MAD proposed. Each functional has its own relaxations. A ferroelectric cell's permittivity is that of one frozen domain. So a dopant or strain that makes it more polar can lower it here, and yet raise it at room temperature, by bringing the Curie point nearer. No such permittivity has a check against measurements. Of the checks against measurements that bear on such cells, r²SCAN+rVV10 passed 2 and missed 3, as the members' records say. It missed the check of changes with doping and alloying. A doped cell is one arrangement in one shape of cell, either of which can decide the sign of a change."}, {"for": ["Ca"], "about": "DFT in VASP at 0 K, in small ordered cells, from structures that the learned potential PET-MAD proposed. Each functional has its own relaxations. A ferroelectric cell's permittivity is that of one frozen domain. So a dopant or strain that makes it more polar can lower it here, and yet raise it at room temperature, by bringing the Curie point nearer. No such permittivity has a check against measurements. Of the checks against measurements that bear on such cells, r²SCAN+rVV10 passed 2 and missed 3, as the members' records say. It missed the check of changes with doping and alloying. A doped cell is one arrangement in one shape of cell, either of which can decide the sign of a change. Undoped CaTiO₃'s permittivity in r²SCAN+rVV10 is about 290 to 590 along its axes, against a measured 170 at room temperature (quoted by Železný and others)."}, {"for": ["Sr"], "about": "DFT in VASP at 0 K, in small ordered cells, from structures that the learned potential PET-MAD proposed. Each functional has its own relaxations. A ferroelectric cell's permittivity is that of one frozen domain. So a dopant or strain that makes it more polar can lower it here, and yet raise it at room temperature, by bringing the Curie point nearer. No such permittivity has a check against measurements. Of the checks against measurements that bear on such cells, r²SCAN+rVV10 passed 2 and missed 3, as the members' records say. It missed the check of changes with doping and alloying. A doped cell is one arrangement in one shape of cell, either of which can decide the sign of a change. Undoped SrTiO₃ is slightly ferroelectric here in r²SCAN+rVV10 and PBEsol, but not in the LDA, so a change that undoes this can raise its permittivity. The real crystal isn't polar even when cold, because of its ions' quantum motion, which is left out here."}], "agreement": {"margin": 0.3, "all methods": {"on_each_pair's_order": {"agree": 1, "disagree": 2}}, "PBEsol against r²SCAN+rVV10": {"on_each_pair's_order": {"agree": 3, "disagree": 0}, "mean_difference": -1.23, "mean_absolute_difference_as_percent_of_the_mean_size": 15.4}}}, {"quantity": "the permittivity between fields of ±1 MV/cm along the most polarisable axis", "methods_and_checks": ["DFT in VASP at 0 K, in small ordered cells, from structures that the learned potential PET-MAD proposed. Each functional has its own relaxations. Of the checks against measurements that bear on such cells, r²SCAN+rVV10 passed none and missed 1, as the members' records say. A doped cell is one arrangement in one shape of cell, either of which can decide the sign of a change."], "agreement": {"margin": 4.2, "all methods": {"on_each_pair's_order": {"agree": 1, "disagree": 1, "too_close_to_tell": 1}}, "PBEsol against r²SCAN+rVV10": {"on_each_pair's_order": {"agree": 1, "disagree": 1, "too_close_to_tell": 1}, "mean_difference": 10.3, "mean_absolute_difference_as_percent_of_the_mean_size": 7.3}}}, {"quantity": "the gap, in eV", "methods_and_checks": ["DFT in VASP at 0 K, in small ordered cells, from structures that the learned potential PET-MAD proposed. Each functional has its own relaxations, but for the hybrids and any G₀W₀, which are on the r²SCAN+rVV10 structures. Of the checks against measurements that bear on such cells, HSE06 passed 1 and missed none, as the members' records say. A doped cell is one arrangement in one shape of cell, either of which can decide the sign of a change."], "agreement": {"margin": 0.02, "all methods": {"on_each_pair's_order": {"agree": 3, "disagree": 0}}, "PBEsol against r²SCAN+rVV10": {"on_each_pair's_order": {"agree": 3, "disagree": 0}, "mean_difference": -0.327, "mean_absolute_difference_as_percent_of_the_mean_size": 17.1}, "HSE06 against r²SCAN+rVV10": {"on_each_pair's_order": {"agree": 3, "disagree": 0}, "mean_difference": 1.0, "mean_absolute_difference_as_percent_of_the_mean_size": 52.3}, "dielectric-dependent hybrid against r²SCAN+rVV10": {"on_each_pair's_order": {"agree": 3, "disagree": 0}, "mean_difference": 1.0, "mean_absolute_difference_as_percent_of_the_mean_size": 52.3}}}]}